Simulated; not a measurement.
{"property": "XPS core-level shifts at a defect", "host": "bixbyite In₂O₃", "formula": "In2O3", "space_group": "Ia-3", "defect": "Br on a site of O", "symbol": "Br_O(+3)", "charge": 3, "series": ["Core-level shifts of the host's atoms around a guest on a site of O in bixbyite In₂O₃"], "method": "Every value is calculated by DFT, and not measured, in the plane-wave PAW program VASP 6.6.1. The cell has 160 sites, on a lattice from r²SCAN in our DFT code, with one mean-value k-point, a cutoff of 410 eV and the PAW files Br_GW, In_d and O. The start is the lowest state of this charge in an earlier search of many sites, shapes and spins, in r²SCAN and HSE06. Its relaxation is in the meta-GGA r²SCAN, as a closed shell. That state's bonds, charges and core levels are used to choose at most three atoms, within 5.5 Å of the defect. On that structure, r²SCAN, the screened hybrid HSE06 and the GGA PBEsol give each one's binding energy as the difference of two total energies (ΔSCF), without and with a whole core hole. Its electron leaves the cell, the valence electrons relax, and the atoms and the other core electrons are held. The hole has no spin, and there is no spin–orbit coupling. Such an energy holds a constant of the PAW file, so only its shift is given, from a reference in the same supercell. Our own code aligns each cell with the perfect one by its far atoms' core levels, and takes out the potential of a charged defect's images, as Kumagai and Oba's point charges (Phys. Rev. B 89, 195205) in the crystal's calculated static permittivity. Bader charges are from critic2, with the smooth valence density summed in the whole density's basins, so they can differ from all-electron ones. The warm-ups start from neutral atoms' density, which in a charged cell draws a harmless warning from VASP's mixer (BRMIX).", "definitions": "A positive shift is to a higher binding energy. It's that between two peaks of one sample, with one Fermi level, in the limit of few defects. A defect that moves the Fermi level also moves all the peaks together, which isn't counted. A charged defect's own potential is counted, with no screening by free carriers or by a nearby defect of the other sign. The initial-state part is from the Kohn–Sham core level in the ground state, and the screening part is the rest, which is negative where the electrons screen the hole better than at the reference. The final state is the one that an SCF with a closed shell reached, and there are no satellites, widths or intensities. Few atoms lie beside a dilute defect, so a shift doesn't show that its peak could be seen. A small v is a vacancy.", "lab_check": "This method missed its lab check, whose mark was a mean miss of 25%. On 36 shifts of a host's atom with one or two known bonds changed, r²SCAN's mean miss was 0.63 eV, or 56% of the measured shifts' mean size (59% in HSE06 and 52% in PBEsol). Of the 34 that were measured at 0.3 eV or more, it gave 33 the right sign and 1 almost no shift, but it gave the smaller shift of Si–H in silicon the wrong sign. All are lines of O, C, Si, Ge or As, so no metal's line was checked, and none was measured at a lone defect in a bulk crystal. They are of the same bond at a surface, at an interface or in a film, where its strain, screening and charge differ. Our shift was too large in 13 of the 14 where our defect was charged (mostly O–H), and too small in 15 of the 22 where it was neutral. On 6 shifts between two forms of a guest, mostly in heavily doped or implanted samples, r²SCAN's mean miss was 2.55 eV (89%), with every sign right. Most of that miss is from two shifts in SiO₂ between forms of opposite charge, which it made about 2.5 times too large.", "known_error": "In our tests in r²SCAN, a cell about twice as large moved 35 shifts at 16 charged defects by a mean 0.02 eV (1.5% of their mean size) and at most 0.08, and 12 shifts at 6 neutral ones by a mean 0.04 eV (6%) and at most 0.15, at a deep defect in silicon. A cutoff of 600 eV with harder PAW files for the light elements moved 20 shifts by a mean 0.01 eV (0.7%). Like atoms' core levels in the perfect cells differ by up to 0.04 eV, and mostly by under 0.01, so a shift of under 0.1 eV means little. Searching 47 defects again, with three times the random moves, found a state that was over 0.1 eV lower at 5 of their 154 stable charges (3%), all in oxides.", "lines": [{"line": "Br 3d", "atom": "Br1", "which": "the defect's own Br", "neighbours_in_r²SCAN": "1 O at 1.82 Å and 3 In at 2.57 to 2.85 Å", "Bader_charge_in_r²SCAN_e": 0.17, "against": "the line of Br_O(+1) in the same crystal", "no_value": {"r²SCAN": "With the core hole, the far atoms feel about half of the usual charge or less, by a rough test of ours. So unless a filled defect level is only polarised, the valence band may have given the defect much of an electron, leaving a hole spread over the cell, whose energy this cell can't give."}}, {"line": "In 3d", "atom": "In3", "which": "the In whose bonds the defect changes most, or one of several such, which is on or near a site of its own, 2.6 Å from the nearest part of the defect", "neighbours_in_r²SCAN": "4 O at 2.04 to 2.11 Å and 1 Br at 2.57 Å", "Bader_charge_in_r²SCAN_e": 1.82, "against": "the line of In on the same kind of site in the perfect crystal", "shift_eV": {"r²SCAN": 1.65, "HSE06": 1.71, "PBEsol": 1.54}, "shift_from_the_mean_line_of_all_its_sites_eV": {"r²SCAN": 1.66, "HSE06": 1.72, "PBEsol": 1.55}, "agreement_between_methods": "The three methods agree on the sign. They span 0.17 eV, or 10% of their mean size.", "parts_in_r²SCAN_eV": {"initial_state": 1.83, "screening": -0.18}, "alignment_and_images_included_in_r²SCAN_eV": 0.91, "reference_sites_in_r²SCAN": [{"share": 0.25, "neighbours": "6 O at 2.18 Å", "Bader_charge_e": 1.94, "shift_from_the_mean_eV": -0.04}, {"is_this_atom's": true, "share": 0.75, "neighbours": "6 O at 2.13 to 2.23 Å", "Bader_charge_e": 1.93, "shift_from_the_mean_eV": 0.01}]}, {"line": "O 1s", "atom": "O2", "which": "the O whose bonds the defect changes most, or one of several such, which is on or near a site of its own, 1.8 Å from the nearest part of the defect", "neighbours_in_r²SCAN": "1 Br at 1.82 Å and 2 In at 2.32 to 2.33 Å", "Bader_charge_in_r²SCAN_e": -0.94, "against": "the line of O in the perfect crystal", "no_value": {"r²SCAN": "With the core hole, the far atoms feel about half of the usual charge or less, by a rough test of ours. So unless a filled defect level is only polarised, the valence band may have given the defect much of an electron, leaving a hole spread over the cell, whose energy this cell can't give."}}], "structure_in_r²SCAN": {"shape": "One Br lies 0.98 Å from a 4-fold site of O, with 1 O at 1.82 Å and 3 In at 2.57 to 2.85 Å. Of the host's other atoms, these have drawn apart: O–In from 2.14 to 2.86 Å.", "largest_force_eV_per_Å": 0.04, "triplet_above_the_closed_shell_at_this_structure_and_k_point_eV": 1.69, "nearest_and_most_shifted_atoms": {"columns": "atom, x, y and z (Å from the defect's middle), Bader charge (e), and initial-state shift (eV; Br 3d, In 3d and O 1s) from its own site in the perfect crystal, or for one of the defect's own atoms from its reference", "rows": ["Br1 0.000 0.000 0.000 +0.17 +2.75", "O2 -0.043 1.310 -1.267 -0.94 +3.51", "In3 2.514 0.450 -0.310 +1.82 +1.83", "In4 -1.533 -2.347 -0.111 +1.88 +1.34", "In5 -1.455 0.458 2.409 +1.88 +1.42", "O6 -2.316 -1.002 -1.541 -1.27 +1.05", "O7 -2.610 -0.956 1.242 -1.27 +1.29", "O8 -2.286 1.834 0.938 -1.27 +1.03", "O9 2.887 -1.110 0.994 -1.26 +1.48", "O10 2.482 -0.912 -1.927 -1.26 +1.10", "In11 1.346 -1.853 2.353 +1.87 +1.36", "In12 -1.397 0.436 -2.944 +1.94 +1.16", "O13 0.096 -3.078 1.184 -1.26 +1.40", "O14 2.477 1.787 1.327 -1.27 +1.12", "In15 -1.400 3.064 -0.572 +1.93 +1.06", "In16 -3.527 0.430 -0.301 +1.93 +0.95", "O17 2.913 1.989 -1.587 -1.25 +1.44"]}, "references": {"Br_O(+1)": "One Br lies 0.39 Å from a 4-fold site of O, with 4 In at 2.47 to 2.71 Å and 7 O at 2.72 to 3.14 Å."}, "primitive_cell_Å": ["5.0785 5.0785 5.0785", "5.0785 -5.0785 -5.0785", "-5.0785 5.0785 -5.0785"], "supercell_matrix": [[-1, 1, 0], [-1, -1, -2], [-1, -2, -1]], "nearest_image_Å": 14.4}, "run_times": ["r²SCAN relaxation in VASP, with core levels and a triplet's single point, 2 runs (160 atoms): 1,830 to 3,458 s each on 16 vCPUs (AMD EPYC).", "r²SCAN relaxation of the perfect cell in VASP, with core levels and Bader charges (160 atoms): 545 s on 16 vCPUs (AMD EPYC).", "r²SCAN single point in VASP, and its Bader charges in critic2, 3 runs (160 atoms): 547 to 965 s each on 16 vCPUs (AMD EPYC).", "r²SCAN single points without a core hole and with each, in VASP, from a semilocal warm-up, 4 runs (160 atoms): 1,142 to 2,972 s each on 16 vCPUs (AMD EPYC, Intel Xeon).", "HSE06 single point without a core hole, in VASP, from a semilocal warm-up, 2 runs (160 atoms): 1,614 to 2,183 s each on 16 vCPUs (AMD EPYC, Intel Xeon).", "HSE06 single point with a core hole, in VASP, from a semilocal warm-up, 3 runs (160 atoms): 1,408 to 3,046 s each on 16 vCPUs (AMD EPYC, Intel Xeon).", "PBEsol single points without a core hole and with each, in VASP, from a semilocal warm-up, 2 runs (160 atoms): 1,126 to 1,306 s each on 16 vCPUs (AMD EPYC, Intel Xeon).", "PBEsol single point without a core hole, in VASP, from a semilocal warm-up (160 atoms): 215 s on 16 vCPUs (AMD EPYC)."]}